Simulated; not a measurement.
{"formula": "Mg2Pd3Au2", "space_group": "C2/m", "property": "electric field gradients and quadrupole couplings", "method": {"name": "r²SCAN", "program": "our DFT code", "known_error": "These runs use's own PAW data, which differ from the ground state's."}, "notes": ["The gradients are for atoms at rest. Vzz is the tensor's principal value of largest size. A coupling is the size of eQVzz/h, for the isotope's tabulated quadrupole moment Q (Stone, IAEA, INDC(NDS)-0833, 2021). A site's number counts its element's sites in the structure's order.", "Spin–orbit coupling is left out, which can move the gradients at and beside Au. In our tests it moved some heavy elements' by next to nothing, and Bi's in Bi₂Se₃ by over half."], "caution": "Some of these results are doubtful; see the notes after them.", "structure": {"cell": {"a": 8.849, "b": 4.034, "c": 6.412, "beta": 100.08}, "sites": [["Mg", "4i", 0.2966, 0, 0.8359], ["Pd", "2a", 0, 0, 0], ["Pd", "4i", 0.1372, 0, 0.4281], ["Au", "4i", 0.4153, 0, 0.2747]], "relaxed_in": "r²SCAN", "starting_structure": "a calculated one from the Alexandria database"}, "values": {"sites": {"Mg": {"Vzz_1e21_V_per_m2": 0.55, "asymmetry": 0.33, "isotope": "25Mg", "quadrupole_coupling_size_MHz": 2.65, "highest_NQR_line_MHz": 0.778}, "Pd1": {"Vzz_1e21_V_per_m2": -6.64, "asymmetry": 0.92, "isotope": "105Pd", "quadrupole_coupling_size_MHz": 106, "highest_NQR_line_MHz": 28.4}, "Pd2": {"Vzz_1e21_V_per_m2": -2.76, "asymmetry": 0.45, "isotope": "105Pd", "quadrupole_coupling_size_MHz": 44.1, "highest_NQR_line_MHz": 12.8}, "Au": {"Vzz_1e21_V_per_m2": 11.3, "asymmetry": 0.06, "Vzz_axis": "at 56° to its shortest bond (to Mg)", "isotope": "197Au", "quadrupole_coupling_size_MHz": 150, "highest_NQR_line_MHz": 74.9}}}, "ground_state": {"method": "r²SCAN", "program": "our DFT code", "energy_above_hull_meV_per_atom": 60, "magnetic_order": "none"}, "notes_on_the_results": {"notes": ["By Löwdin's projections in our DFT code, Au's d orbitals hold 9.78 electrons, and dxy + dx²−y² − (dxz + dyz)/2 − dz² is 0.00, with z along the axis of Vzz. These counts move charge from anions to cations, so they compare only between sites with like neighbours, and to about 0.03 electron. A positive imbalance makes Vzz more positive, but uneven p orbitals, which aren't counted, often outweigh it.", "The gradient at Pd1 and Pd2 is what is left of large parts that cancel. In our repeats of gradients over 0.3 × 10²¹ V/m² that passed our other checks, our DFT code's and VASP's sizes differed by over a quarter at 3 of 36 sites of Pd.", "The gradient at Au is less sure than the known error says. Those of linear gold(I) were 11 to 38% too small, and those of square-planar gold(III) up to 1.9 mm/s off, most of all where the measured one is near zero.", "At Mg, Pd1 and Pd2, a coarser mesh of k-points may change the gradient by up to a quarter, or by 0.04 × 10²¹ V/m² where it is small.", "Where the asymmetry is near 1, Vzz's sign and axis say little."]}, "run_times": {"this_property": ["Our DFT code, r²SCAN single point with electric field gradients (7 atoms, 3,520 k-points): 64 s on 16 vCPUs (Intel Xeon).", "Our DFT code, r²SCAN single point with electric field gradients on a coarser k-mesh as a check (7 atoms, 1,600 k-points): 69 s on 4 vCPUs (Intel Xeon).", "Our DFT code, r²SCAN single point (7 atoms, 784 k-points): 38 s on 4 vCPUs (AMD EPYC).", "Together these used 24 vCPU-minutes."]}}